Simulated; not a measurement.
{"formula": "Hf2Rh5Sb", "space_group": "Pbam", "property": "Bader charges", "method": {"name": "r²SCAN, with Bader's analysis of the density", "program": "our DFT code", "known_error": "In our tests on over 100 crystals, our DFT code's and VASP's mean charges of an element differed by 0.01 e in the median, and by about 0.3 e at most, in perchlorates, where our DFT code's match a calculation with all the electrons."}, "notes": ["Sites are numbered by element in the order of the structure's list, and are given only where an element's atoms differ by 0.05 e or more.", "A Bader charge is not an oxidation state: in a salt it's usually smaller, and in an alloy it also counts how the atoms share the space.", "Our own script averages the atoms' charges, and gives any maximum of the density on a bond between two like atoms of a non-metal or metalloid to those atoms.", "Electrons between the atoms, as in an electride, count as an atom's unless the density has a maximum there.", "The values leave out spin–orbit coupling."], "caution": "The crystal's structure or ground state is in some doubt; see the notes after the results.", "values": {"mean_charges_e": {"Hf": 1.78, "Rh": -0.78, "Sb": 0.32}, "charges_of_unlike_sites_e": {"Rh1": -0.77, "Rh2": -0.81, "Rh3": -0.75}, "mean_basin_volumes_Å3": {"Hf": 12.1, "Rh": 17.1, "Sb": 17.0}}, "structure": {"cell": {"a": 5.611, "b": 10.966, "c": 4.116}, "sites": [["Hf", "4g", 0.1741, 0.1442, 0], ["Rh", "2b", 0, 0, 0.5], ["Rh", "4g", 0.1974, 0.3887, 0], ["Rh", "4h", 0.0663, 0.7458, 0.5], ["Sb", "2d", 0, 0.5, 0.5]], "relaxed_in": "r²SCAN", "starting_structure": "a calculated one from the Alexandria database"}, "ground_state": {"method": "r²SCAN", "program": "our DFT code", "energy_above_hull_meV_per_atom": 0, "magnetic_order": "none"}, "notes_on_the_results": {"notes": ["The remaining notes are on the crystal's structure and ground state.", "The ground state's bands, in r²SCAN, touch or overlap only slightly, and that functional can close a real gap."]}, "run_times": {"this_property": ["Our DFT code, r²SCAN single point with Bader charges (16 atoms, 378 k-points): 50 s on 16 vCPUs (Intel Xeon)."]}}